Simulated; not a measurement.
{"formula": "Rb3GaSe3", "space_group": "C2/m", "property": "refractive index and optical absorption", "method": {"name": "r²SCAN+rVV10 by independent particles, moved to HSE06's gap, without excitons, local fields, phonons or spin–orbit coupling", "program": "dft", "known_error": "In our tests on 54 crystals with direct gaps over 1.2 eV, it missed the refractive index measured below the gap by 3% on average, while Abbe numbers were about a quarter too high, and absorption near the edge was often only half the measured."}, "notes": ["The onsets share the error of HSE06's gap. In our tests on 150 semiconductors to which it gave 1 to 4 eV, HSE06 missed the measured gap by 0.3 eV on average, and was up to about 1 eV too narrow in ionic ones.", "The remaining notes are on the crystal's structure and ground state.", "The gap in r²SCAN+rVV10 is typically 20 to 30% too narrow, by our tests."], "values": {"refractive_index_at_long_wavelengths": 1.99, "electronic_permittivity": 3.96, "refractive_index_at_589_nm": 2.08, "refractive_index_at_589_nm_by_polarisation": {"at 35° from c": 2.02, "along b": 2.1, "at 47° from a": 2.13}, "birefringence_at_long_wavelengths": 0.086, "birefringence_at_589_nm": 0.105, "abbe_number": 14, "onset_of_direct_absorption_at_1_per_μm_eV": 3.36, "onset_above_band_gap_eV": 0.29, "onset_of_direct_absorption_at_10_per_μm_eV": 3.84, "direct_absorption_at_589_nm_per_μm": 0, "efficiency_of_an_ideal_solar_cell_0.5_μm_thick_by_direct_absorption_percent": 1.8}, "structure": {"cell": {"a": 9.13, "b": 13.526, "c": 8.048, "beta": 102.56}, "sites": [["Rb", "4g", 0, 0.1756, 0], ["Rb", "4h", 0, 0.2483, 0.5], ["Rb", "4i", 0.3911, 0, 0.1495], ["Ga", "4i", 0.1666, 0, 0.6519], ["Se", "4i", 0.1033, 0, 0.3354], ["Se", "8j", 0.2088, 0.3552, 0.2236]], "relaxed_in": "r²SCAN+rVV10", "starting_structure": "a calculated one, made by putting other elements into a structure from the Materials Project or the Crystallography Open Database and relaxing it with the learned potential PET-OMat"}, "ground_state": {"method": "r²SCAN+rVV10", "program": "dft", "energy_above_hull_meV_per_atom": 7, "magnetic_order": "none"}, "notes_on_the_results": {"notes": ["Every transition is moved up by 0.56 eV, which makes the least direct gap 3.14 eV, as in HSE06. The band gap in HSE06 is 3.07 eV, and without phonons nothing is absorbed between the two.", "The transition across r²SCAN+rVV10's least direct gap, at Γ, is forbidden or nearly so: its Kane energy 2|p|²/m is under 0.01 eV. The first transition at that point whose mean Kane energy is 1 eV or more lies 0.20 eV higher.", "Some polarisation reaches 1 per μm at 3.33 eV, and at 3.46 eV all of them do, a spread of 0.13 eV. The first polarisation lies at 41° from a and the last at 30° from c, 88° apart.", "Up to 10 eV, the mean ε₂, smoothed by 0.1 eV, has peaks of 3.1 at 4.6 eV and 6.9 at 6.3 eV.", "Sunlight (AM1.5G) offers 1.5 mA/cm² above the band gap of 3.07 eV, of which a film 500 nm thick on a mirror, with no reflection at its front, absorbs 0.7 by direct transitions. With only the radiative loss of a perfect absorber with that gap, a film's efficiency would be 1.8%.", "The remaining notes are on the crystal's structure and ground state.", "The crystal lies 7 meV per atom above another structure of this formula, one built by analogy with a form of K₃GaSe₃, in space group P2_1/c."]}, "run_times": {"this_property": ["HSE06 single point with band energies (14 atoms, 3×3×3 k-mesh, bands at 7 k-points): 31 s on 16 vCPUs (Intel Xeon 6975P-C).", "r²SCAN+rVV10 single point with independent-particle optics (14 atoms, 36 k-points, 171 bands, k·p interpolation between the k-points): 2.1 min on 4 vCPUs (Intel Xeon).", "r²SCAN+rVV10 single point with independent-particle optics (14 atoms, 36 k-points, 1 k-point for the optics, 34 empty bands): 64 s on 4 vCPUs (Intel Xeon).", "Together these used 21 vCPU-minutes."]}}